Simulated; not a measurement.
{"formula": "EuRe2O8", "space_group": "P-3m1", "property": "refractive index and optical absorption", "method": {"name": "r²SCAN+rVV10 by independent particles, moved to HSE06's gap, without excitons, local fields, phonons or spin–orbit coupling", "program": "dft", "known_error": "Our tests don't cover a spectrum that fails its checks."}, "notes": ["The remaining notes are on the crystal's structure and ground state.", "r²SCAN can make the volume of a compound of divalent Eu 5% too small.", "r²SCAN puts europium's filled 4f states too high, so the real gap may be much wider than r²SCAN's.", "r²SCAN+rVV10 can choose the wrong magnetic order, or give one to a crystal that really has none."], "caution": "Some of these results are doubtful; see the notes after them.", "structure": {"cell": {"a": 6.465, "c": 4.835}, "sites": [["Eu", "1a", 0, 0, 0], ["Re", "2d", "1/3", "2/3", 0.3632], ["O", "2d", "1/3", "2/3", 0.7175], ["O", "6i", 0.1852, 0.8148, 0.2553]], "relaxed_in": "r²SCAN+rVV10", "starting_structure": "a calculated one from the Materials Project"}, "values": {"refractive_index_at_589_nm": null, "onset_of_direct_absorption_at_1_per_μm_eV": null}, "ground_state": {"method": "r²SCAN+rVV10", "program": "dft", "energy_above_hull_meV_per_atom": 2, "magnetic_order": "ferromagnetic", "kind_of_order_is_decided_in_this_method": false}, "notes_on_the_results": {"notes": ["The unshifted direct gap is under 0.15 eV. The dipoles grow as one over that gap, and a shift doesn't shrink them, so the absorption near the edge can be far too high. So none of the figures in these notes is given as a value.", "Optical spectrum by independent particles, in the DFT code with r²SCAN+rVV10, without excitons, local fields, phonons or spin–orbit coupling. Every transition is moved up by 0.96 eV, which makes the least direct gap 1.08 eV, as in HSE06. The band gap in HSE06 is 1.05 eV, and without phonons nothing is absorbed between the two.", "The transition across r²SCAN+rVV10's least direct gap, at A, is weak: its Kane energy 2|p|²/m is 0.08 eV, as a mean over polarisations (0.12 across c and 0.00 along c). That is summed over the 2 transitions within about 0.03 eV of the lowest. No transition at that point up to 3.0 eV higher has a mean Kane energy of 1 eV.", "Averaged over polarisations, absorption reaches 1 per μm (10⁴ cm⁻¹) at 1.08 eV, which is 0.04 eV above the band gap of 1.05 eV, and 10 per μm at 1.34 eV. At 589 nm (2.10 eV) it is 27 per μm.", "Some polarisation reaches 1 per μm at 1.08 eV, and at 1.19 eV all of them do, a spread of 0.10 eV. By axis, it is first reached at 1.08 eV across c and 1.19 eV along c.", "Up to 8 eV, the mean ε₂, smoothed by 0.1 eV, has peaks of 8.1 at 1.6 eV, 1.5 at 3.3 eV and 8.2 at 6.3 eV.", "With the ions held, the mean permittivity is 6.24 in the static limit, for a long-wave index of 2.50 and a birefringence of 0.353. At 589 nm the mean refractive index is 0.88 (0.54 across c and 1.87 along c), with a birefringence of 1.337. That photon's energy lies above the direct gap, so the index there is the real part of a complex one, and can change fast with the wavelength. The mean index doesn't rise from 656 nm to 486, where it is 2.15 and 1.64, so it has no Abbe number.", "Sunlight (AM1.5G) offers 45.8 mA/cm² above the band gap of 1.05 eV, of which a film 500 nm thick on a mirror, with no reflection at its front, absorbs 37.4. With only the radiative loss of a perfect absorber with that gap, the film's efficiency would be 25.9%.", "The shift exceeds the gap that it corrects, so the strength of the absorption near the edge is uncertain. In a magnet one shift for all transitions is crude, and those within an ion's own shell, which colour many such crystals, are missing. Local fields would lower the index and the absorption most for light polarised perpendicular to its layers. If p, d or f levels of Re form a band edge, spin–orbit coupling mixes them, which can brighten a weak or forbidden transition, though not one that parity forbids, and can shrink the spread between polarisations. r²SCAN+rVV10 misplaces the f levels of Eu, so the transitions from or to them are unreliable.", "The remaining notes are on the crystal's structure and ground state.", "The crystal's relaxation began in space group P-3 with 11 atoms in the primitive cell, and ended within 0.03 Å of the higher symmetry of space group P-3m1.", "The magnetic order is undecided, since the lowest states are too close to rank with confidence."]}, "run_times": {"this_property": ["HSE06 single point with band energies (11 atoms, 60 k-points, bands at 3 k-points, spin-polarised): 47 s on 16 vCPUs (AMD EPYC).", "r²SCAN+rVV10 single point with independent-particle optics (11 atoms, 576 k-points, 110 bands, k·p interpolation between the k-points, spin-polarised): 40 s on 16 vCPUs (AMD EPYC).", "r²SCAN+rVV10 single point with independent-particle optics (11 atoms, 576 k-points, 1 k-point for the optics, 36 empty bands, spin-polarised): 49 s on 16 vCPUs (AMD EPYC).", "Together these used 36 vCPU-minutes."]}}